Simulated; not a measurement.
{"formula": "PdSe2", "space_group": "C2/c", "property": "vacancy", "of": {"defect": "Pd vacancy", "charge": 0}, "method": {"name": "r²SCAN supercell, relaxed in a fixed cell", "program": "dft", "known_error": "In 25 pure metals the vacancy's energy was 0.3 eV from the measured one on average and up to 1.1 eV off, and five vacancies other than O's in compounds with a gap were 0.2 to 1.1 eV too low; no alloy or metallic compound was checked, and of magnetic compounds only two oxides, whose O vacancies were 0.3 and 0.9 eV too high."}, "notes": ["It is in a supercell of 60 atoms that repeats every 11.0 Å.", "In the compound the chemical potential of Pd is at most its element's, and wherever it is lower, the vacancy costs less by as much.", "This functional tends to spread holes that may really be localised, with a distortion and a deep level, and no starting structure was made to localise a single one.", "Only the neutral defect was calculated, though in a crystal with a gap a charged one may cost less."], "caution": "The crystal's structure or ground state is in some doubt; see the notes after the results.", "values": {"formation_energy_with_its_atom_put_in_its_element_eV": 2.06, "the_same_with_no_atom_moved_eV": 2.19, "element_as": "fcc Pd (space group Fm-3m, ferromagnetic in r²SCAN, unlike the real metal; the moments lower that metal by about 10 meV per Pd atom)", "change_of_net_moment_muB": 0.0}, "structure": {"cell": {"a": 10.951, "b": 4.183, "c": 6.712, "beta": 124.91}, "sites": [["Pd", "4c", 0.25, 0.25, 0], ["Se", "8f", 0.109, 0.1624, 0.556]], "relaxed_in": "r²SCAN", "starting_structure": "a calculated one from the Open Quantum Materials Database"}, "ground_state": {"method": "r²SCAN", "program": "dft", "energy_above_hull_meV_per_atom": 0, "magnetic_order": "none"}, "notes_on_the_results": {"notes": ["Relaxing moves the nearest atoms: 4 Se by between 0.08 Å inwards and 0.03 Å outwards.", "The crystal's gap in r²SCAN is 0.14 eV, and the vacancy leaves 2.0 holes in the valence band or near it. Electrons or holes crowd the band of so small a cell, and an estimate of that, 0.06 eV, has been taken off the energy.", "A learned potential (PET-OMat) gave DFT its first guess, and found no other low minimum by pushing the atoms around this vacancy. Four further starting structures for DFT had a new bond between two of the vacancy's anions. Those gave no clearly lower form.", "The remaining notes are on the crystal's structure and ground state.", "In r²SCAN, a gap as narrow as this crystal's is often half the real one, or less."]}, "run_times": {"this_property": ["The learned potential PET-OMat, relaxations of a supercell with a vacancy (59 atoms, 1 defect position): 61 s on 16 vCPUs (AMD EPYC).", "r²SCAN relaxation in a fixed cell, 6 runs (12 k-points): from 54 s (60 atoms, 4 steps) to 2.4 min (59 atoms, 8 steps) on 16 vCPUs (AMD EPYC), summing to 11 min.", "r²SCAN single point, 12 runs (59 atoms): from 37 s (12 k-points) to 2.9 min (12 k-points, spin-polarised) on 16 vCPUs (AMD EPYC), summing to 24 min.", "r²SCAN single point (6 atoms, 120 k-points): 10 s on 4 vCPUs (AMD EPYC).", "Together these used 9.6 vCPU-hours.", "Its runs, timed or not, include those on the perfect crystal, but not any shared ones behind its element's energy."]}}